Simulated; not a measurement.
{"formula": "ScCo2Ga3", "space_group": "P6/mmm", "property": "plasma frequency and Fermi velocity", "method": {"name": "r²SCAN", "program": "The DFT code and BoltzTraP2 26.3.1", "known_error": "In our tests on 28 metals, its plasma frequencies missed the measured ones by 13% in the median and were mostly too high, most of all in the magnets Fe and FeSn, at 1.7 and 2.6 times the measured."}, "notes": ["BoltzTraP2 interpolated the bands from 4374 irreducible k-points. The sums over the Fermi surface are at 300 K, without spin–orbit coupling. The plasma frequency is Drude's, unscreened. All electrons are taken to have one mean free path λ, which isn't calculated. Correlations that make electrons heavier are left out.", "These are the figures of the magnetic order that is given, and can change much with that order.", "The remaining notes are on the crystal's structure and ground state.", "r²SCAN puts the magnetic metals Cr, Fe and Co too low in energy beside many of their compounds, so one that has been made can seem unstable, most of all where that element is among its competing phases.", "r²SCAN can give a metal moments that are too large, or that the real one lacks, and can choose the wrong order."], "structure": {"cell": {"a": 5.092, "c": 3.899}, "sites": [["Sc", "1a", 0, 0, 0], ["Co", "2c", "1/3", "2/3", 0], ["Ga", "3g", 0.5, 0, 0.5]], "relaxed_in": "r²SCAN", "starting_structure": "a calculated one from the Alexandria database"}, "values": {"plasma_frequency_eV": 2.59, "rms_fermi_velocity_1e5_m_per_s": 2.37, "resistivity_times_mean_free_path_1e-16_ohm_m2": 20.4, "lowest_plasma_frequency_eV": 2.22, "highest_plasma_frequency_eV": 3.2, "resistivity_times_mean_free_path_along_best_axis_1e-16_ohm_m2": 16.2, "resistivity_times_mean_free_path_along_worst_axis_1e-16_ohm_m2": 23.4, "spin_polarisation_of_current_percent": 4}, "ground_state": {"method": "r²SCAN", "program": "dft", "energy_above_hull_meV_per_atom": 106, "magnetic_order": "ferrimagnetic"}, "notes_on_the_results": {"notes": ["The plasma frequency is 2.22 eV in the ab plane and 3.20 along c, with a root mean square of 2.59.", "The resistivity times λ is 23.4 × 10⁻¹⁶ Ω m² in the ab plane and 16.2 along c, with a harmonic mean of 20.4.", "The mean plasma frequency is 1.87 eV for the majority spin and 1.79 eV for the minority spin, which add in squares. In these sums the two spins have 0.36 and 0.31 states per eV and atom, with root-mean-square velocities of 2.34 and 2.40 × 10⁵ m/s. With one relaxation time, the current's spin polarisation is 4%, in favour of the majority spin.", "The remaining notes are on the crystal's structure and ground state.", "Another structure of this formula, one from Alexandria in space group Cmcm, lies 31 meV per atom below the crystal."]}, "run_times": {"this_property": ["r²SCAN single point with band energies, 19 runs (12 atoms, 700 k-points, spin-polarised): from 17 s (bands at 105 k-points) to 89 s (bands at 624 k-points) on 16 vCPUs, summing to 16 min.", "BoltzTraP2, band interpolation and Boltzmann transport, 5 runs (12 atoms, 18 bands): from 6 s (48 irreducible k-points) to 27 s (1,651 irreducible k-points) on 4 vCPUs (Intel Xeon), summing to 56 s.", "BoltzTraP2, band interpolation and Boltzmann transport (12 atoms, 18 bands, 4,374 irreducible k-points): 2.1 min on 32 vCPUs (Intel Xeon).", "Together these used 5.4 vCPU-hours."]}}